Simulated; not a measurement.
{"formula": "BiF3", "space_group": "Pnma", "property": "surface energy and band edges", "of": {"face": "(0 0 1)", "termination": "2 F, with F at 0.08 Å beneath it as cut"}, "method": {"name": "r²SCAN on a slab, with HSE06 for the band edges that are marked so", "program": "dft", "known_error": "In our tests on ten faces, ionisation energies were on average 0.4 eV off in HSE06 and 0.8 in r²SCAN, and up to 1.1 and 1.7 too low (MgO), and seven faces' affinities 0.3 and 0.4 eV off on average, and up to 0.9 and 1.2; the surface energy is untested."}, "notes": ["The band edges are the crystal's own, and leave out the face's states in the gap.", "The cut breaks 13.0 Bi–F (2.29 to 2.43 Å) bonds per nm², for the two new faces together.", "The slab is bare and stoichiometric. A learned potential (PET-OMat) chose its cut and starting positions, from which r²SCAN relaxed it, with its middle held. A reconstruction may have been missed.", "The remaining notes are on the crystal's structure and ground state.", "Without spin–orbit coupling, the gap in r²SCAN of a compound of Pb, Bi or Po can be far wider than the real one, as it is in PbTe and Bi₂Te₃.", "With spin–orbit coupling a gap in r²SCAN is usually too narrow, so it needn't be nearer the real one than the gap without."], "structure": {"cell": {"a": 6.554, "b": 7.05, "c": 4.814}, "sites": [["Bi", "4c", 0.1373, 0.25, 0.0358], ["F", "4c", 0.4633, 0.25, 0.8759], ["F", "8d", 0.1641, 0.5593, 0.8592]], "relaxed_in": "r²SCAN", "starting_structure": "a calculated one from the Materials Project", "slab": {"atoms": 80, "thickness_A": 24.1, "surface_cell": {"a": 6.55, "b": 7.05, "gamma": 90.0}}}, "values": {"surface_energy_J_per_m2": 0.45, "ionisation_energy_eV": 7.59, "electron_affinity_eV": 2.28, "ionisation_energy_hse06_eV": 8.19, "electron_affinity_hse06_eV": 2.03, "gap_at_face_eV": 5.15, "empty_surface_states_below_conduction_bottom_eV": 0.17, "tensile_surface_stress_averaged_over_directions_N_per_m": 0.0, "outer_atoms_move_out_from_slab_middle_A": {"F": 0.12}}, "ground_state": {"method": "r²SCAN", "program": "dft", "energy_above_hull_meV_per_atom": 0, "magnetic_order": "none"}, "notes_on_the_results": {"notes": ["The values leave out spin–orbit coupling, which takes the crystal's gap from 5.32 to 4.22 eV, and can move both band edges.", "Another cut of this face gives 0.53 J/m²."]}, "run_times": {"this_property": ["The learned potential PET-OMat, first guess at the structure, which DFT may not use (16 atoms): 9 s on 4 vCPUs (AMD EPYC).", "The learned potential PET-OMat, screening and relaxations of candidate slabs, 3 runs (at most 128 atoms): from 59 s (1 face) to 6.4 min (13 faces) on 16 vCPUs, summing to 8.5 min.", "r²SCAN relaxation in a fixed cell, 8 runs (cell with vacuum): from 17 s (48 atoms, 12 k-points, 4 steps) to 66 s (80 atoms, 9 k-points, 8 steps) on 16 vCPUs (AMD EPYC), summing to 5.2 min.", "r²SCAN single point, 8 runs (cell with vacuum): from 13 s (32 atoms, 20 k-points) to 57 s (80 atoms, 12 k-points) on 16 vCPUs (AMD EPYC), summing to 3.6 min.", "r²SCAN single point, 7 runs: from 9 s (16 atoms, 60 k-points) to 36 s (48 atoms, 4 k-points, cell with vacuum) on 4 vCPUs (AMD EPYC), summing to 2.3 min.", "r²SCAN single point with band energies, 4 runs (cell with vacuum): from 30 s (48 atoms, 20 k-points, bands at 22 k-points) to 98 s (80 atoms, 12 k-points, bands at 16 k-points) on 16 vCPUs (AMD EPYC), summing to 4.9 min.", "r²SCAN single point with band energies, 2 runs (16 atoms, bands at 1 k-point): 7 s (36 k-points) and 8 s (54 k-points) on 4 vCPUs (AMD EPYC).", "HSE06 single point with band energies (16 atoms, 36 k-points, bands at 5 k-points): 26 s on 16 vCPUs (AMD EPYC).", "HSE06 single point, 4 runs (cell with vacuum): from 4.0 min (32 atoms, 6 k-points) to 8.2 min (48 atoms, 4 k-points) on 16 vCPUs (AMD EPYC), summing to 27 min.", "Together these used 13 vCPU-hours.", "These runs were for 4 cuts of its faces together."]}}